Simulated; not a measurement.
{"formula": "InGa2As3", "space_group": "Cc", "property": "electric field gradients and quadrupole couplings", "method": {"name": "r²SCAN+rVV10", "program": "dft", "known_error": "In our tests on 74 crystals, 83 quadrupole couplings of various elements lay typically 10% from the measured ones, and within 25% four times in five, though small ones can be far off."}, "notes": ["The gradients are for atoms at rest. Vzz is the tensor's principal value of largest size. A coupling is the size of eQVzz/h, for the isotope's tabulated quadrupole moment Q (Stone, IAEA, INDC(NDS)-0833, 2021). A site's number counts its element's sites in the structure's order.", "Spin–orbit coupling is left out, which can move the gradients at and beside In. In our tests it moved some heavy elements' by next to nothing, and Bi's in Bi₂Se₃ by over half."], "caution": "Some of these results are doubtful; see the notes after them.", "structure": {"cell": {"a": 7.085, "b": 12.293, "c": 7.075, "beta": 109.26}, "sites": [["In", "4a", 0, 0.086, 0], ["Ga", "4a", 0.0003, 0.4169, -0.0001], ["Ga", "4a", 0.4991, 0.246, -0.0007], ["As", "4a", 0.3639, 0.4072, 0.1102], ["As", "4a", 0.3673, 0.24, 0.6302], ["As", "4a", 0.3918, 0.0817, 0.1321]], "relaxed_in": "r²SCAN+rVV10", "starting_structure": "a calculated one from the Alexandria database"}, "values": {"sites": {"In": {"Vzz_1e21_V_per_m2": 1.14, "asymmetry": 0.6, "isotope": "115In", "quadrupole_coupling_size_MHz": 21.2, "highest_NQR_line_MHz": 3.44}, "Ga1": {"Vzz_1e21_V_per_m2": -0.87, "asymmetry": 0.32, "isotope": "69Ga", "quadrupole_coupling_size_MHz": 3.58, "highest_NQR_line_MHz": 1.82}, "Ga2": {"Vzz_1e21_V_per_m2": -0.78, "asymmetry": 0.52, "isotope": "69Ga", "quadrupole_coupling_size_MHz": 3.21, "highest_NQR_line_MHz": 1.68}, "As1": {"Vzz_1e21_V_per_m2": -1.29, "asymmetry": 0.54, "Vzz_axis": "at 74° to its shortest bond (to Ga)", "isotope": "75As", "quadrupole_coupling_size_MHz": 9.72, "highest_NQR_line_MHz": 5.09}, "As2": {"Vzz_1e21_V_per_m2": 1.41, "asymmetry": 0.89, "Vzz_axis": "at 90° to its shortest bond (to Ga)", "isotope": "75As", "quadrupole_coupling_size_MHz": 10.6, "highest_NQR_line_MHz": 5.95}, "As3": {"Vzz_1e21_V_per_m2": 1.04, "asymmetry": 0.71, "Vzz_axis": "at 68° to its shortest bond (to Ga)", "isotope": "75As", "quadrupole_coupling_size_MHz": 7.79, "highest_NQR_line_MHz": 4.21}}}, "ground_state": {"method": "r²SCAN+rVV10", "program": "dft", "energy_above_hull_meV_per_atom": 11, "magnetic_order": "none"}, "notes_on_the_results": {"notes": ["By Löwdin's projections, As1's p orbital along the axis of Vzz holds 1.26 electrons, and the two across it 1.22 each on average; As2's p orbital along the axis of Vzz holds 1.20 electrons, and the two across it 1.23 each on average; As3's p orbital along the axis of Vzz holds 1.21 electrons, and the two across it 1.23 each on average. These counts move charge from anions to cations, so they compare only between sites with like neighbours, and to about 0.03 electron. So small an imbalance says little about the gradient.", "Where the asymmetry is near 1, Vzz's sign and axis say little.", "The remaining notes are on the crystal's structure and ground state.", "At its size, the gap in r²SCAN+rVV10 is typically 20 to 40% too narrow, by our tests, and can be under half the real one."]}, "run_times": {"this_property": ["r²SCAN+rVV10 single point with electric field gradients (12 atoms, 135 k-points): 21 s on 16 vCPUs (AMD EPYC).", "r²SCAN+rVV10 single point (12 atoms, 135 k-points): 23 s on 16 vCPUs (Intel Xeon).", "Together these used 12 vCPU-minutes."]}}